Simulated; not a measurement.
{"formula": "Ba4CaCu2O6(CO3)", "space_group": "Amm2", "property": "dielectric response", "method": {"name": "r²SCAN perturbation theory, at 0 K", "program": "dft", "known_error": "In our tests against measurements, in r²SCAN, electronic permittivities under 5, in transition metals' compounds, were typically 10% off (4 crystals), and static ones under 20 were 4% off (85, mostly measured at room temperature)."}, "notes": ["In our tests on crystals that have gaps under 1.5 eV and no Pb or Bi, the electronic permittivity was up to 40% off.", "Our six compounds of Cu had electronic permittivities 15 to 38% too high.", "The indices and the reflectance, at normal incidence, hold well below the gap and above the vibrations, and the polarisability is by Clausius and Mossotti's relation. A single permittivity is a mean over directions, and the single index and the reflectance follow from the mean electronic permittivity. The principal indices are listed lowest first, and the birefringence is their spread.", "Tensors have x along a and y in the plane of a and b, and a Born tensor is that of the atom at its site's listed position, with a row for each direction of the field. An element's sites are numbered in the structure's order.", "The listed frequencies are harmonic, at Γ and transverse, with each degenerate set given once. Stability away from Γ wasn't calculated.", "The static permittivity is for a cell that keeps its shape, so it leaves out any part from a piezoelectric strain."], "caution": "Some of these results are doubtful; see the notes after them.", "values": {"static_permittivity": 14.5, "electronic_permittivity": 4.08, "ionic_permittivity": 10.4, "refractive_index": 2.02, "principal_refractive_indices": [1.952, 2.04, 2.064], "birefringence": 0.112, "reflectance_below_the_gap": 0.114, "electronic_polarisability_Å3_per_formula_unit": 32.9, "static_permittivity_tensor": [[12.2, 0, 0], [0, 15.3, 0], [0, 0, 16.0]], "electronic_permittivity_tensor": [[3.81, 0, 0], [0, 4.16, 0], [0, 0, 4.26]], "born_charges_e": [{"site": "Ba", "mean": 2.69, "tensor": [[2.6, 0.04, 0.01], [-0.01, 2.81, 0.03], [-0.01, 0.14, 2.66]]}, {"site": "Ca", "mean": 2.96, "tensor": [[2.51, 0, 0], [0, 3.23, 0], [0, 0, 3.13]]}, {"site": "Cu1", "mean": 1.43, "tensor": [[0.42, 0, 0], [0, 1.96, 0], [0, 0, 1.93]]}, {"site": "Cu2", "mean": 0.23, "tensor": [[1.68, 0, 0], [0, -0.9, 0], [0, 0, -0.1]]}, {"site": "C", "mean": 2.41, "tensor": [[3.79, 0, 0], [0, 0.24, 0], [0, 0, 3.2]]}, {"site": "O1", "mean": -2.01, "tensor": [[-1.63, 0, 0], [0, -1.61, 0], [0, 0, -2.8]]}, {"site": "O2", "mean": -2.09, "tensor": [[-1.71, 0, 0], [0, -1.75, 0], [0, 0, -2.83]]}, {"site": "O3", "mean": -1.79, "tensor": [[-1.55, 0, 0], [0, -1.08, 0], [0, 0, -2.72]]}, {"site": "O4", "mean": -2.08, "tensor": [[-2.73, 0, -0.03], [0, -1.67, 0], [0, 0, -1.83]]}, {"site": "O5", "mean": -1.82, "tensor": [[-2.59, 0, -0.81], [0, -1.12, 0], [-0.68, 0, -1.74]]}, {"site": "O6", "mean": -2.06, "tensor": [[-1.63, 0, 0], [0, -2.89, -0.04], [0, -0.04, -1.65]]}], "infrared_active_frequencies_cm-1": [56, 74, 90, 97, 100, 106, 107, 109, 119, 132, 139, 139, 139, 147, 152, 152, 158, 170, 180, 219, 231, 234, 252, 269, 278, 321, 370, 397, 407, 448, 558, 606, 643, 657, 668, 675, 695, 697, 860, 1069, 1393, 1434], "permittivity_that_each_adds": [0.45, 0.01, 1.38, 1.84, 0.02, 0.0, 0.48, 0.33, 0.3, 0.72, 0.3, 0.06, 0.9, 0.41, 0.47, 0.26, 0.37, 0.09, 0.01, 0.0, 0.0, 0.14, 0.04, 0.09, 0.51, 0.3, 0.36, 0.04, 0.02, 0.0, 0.01, 0.14, 0.0, 0.11, 0.0, 0.14, 0.0, 0.0, 0.01, 0.0, 0.05, 0.06], "other_optical_frequencies_cm-1": [72, 78, 93, 124, 139, 209], "highest_polar_longitudinal_frequency_cm-1": 1469}, "structure": {"cell": {"a": 8.188, "b": 8.032, "c": 8.271}, "sites": [["Ba", "8f", 0.2333, 0.2479, 0], ["Ca", "2a", 0, 0, 0.254], ["Cu", "2a", 0, 0, 0.7512], ["Cu", "2b", 0.5, 0, 0.2672], ["C", "2b", 0.5, 0, 0.7776], ["O", "2a", 0, 0, 0.5295], ["O", "2a", 0, 0, 0.9748], ["O", "2b", 0.5, 0, 0.9342], ["O", "4c", 0.2812, 0, 0.2641], ["O", "4c", 0.3624, 0, 0.702], ["O", "4d", 0, 0.2253, 0.7513]], "relaxed_in": "r²SCAN", "starting_structure": "a calculated one from the Materials Project"}, "ground_state": {"method": "r²SCAN", "program": "dft", "energy_above_hull_meV_per_atom": 0, "magnetic_order": "none"}, "notes_on_the_results": {"notes": ["The least direct gap is only 0.78 eV in r²SCAN, whose gaps are usually too narrow, so the electronic permittivity and the figures that grow with it may be too large. In our tests r²SCAN's ε∞ was 7% above measurement in GaAs, but 29% in Cu₂O, whose band edge has d states.", "Of the 10.4 that the ions add to the mean permittivity, 1.84 comes from the vibration at 97 cm⁻¹ (kinetic energy 44% Ba, 25% O and 25% Cu), 1.38 from that at 90 cm⁻¹ (51% Cu, 32% Ba and 16% O) and 0.90 from that at 139 cm⁻¹ (38% Cu, 32% Ba, 20% O and 10% Ca). The lowest vibration that adds 0.1 or more is at 56 cm⁻¹ (93% O), and adds 0.45. The polar vibrations' mean frequency, weighted by what each adds and taken over inverse squares, is 114 cm⁻¹.", "The lowest optical vibration's kinetic energy is 93% O, and the highest one's 73% C and 27% O.", "The remaining notes are on the crystal's structure and ground state.", "At its size, the gap in r²SCAN is typically 20 to 40% too narrow, by our tests, and can be under half the real one."]}, "run_times": {"this_property": ["r²SCAN DFPT Γ-point phonons, permittivity and Born charges with their ground state (17 atoms, 150 k-points, further k-points of its own for the field's response): 3.8 min on 16 vCPUs (Intel Xeon)."]}}